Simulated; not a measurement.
{"formula": "V4AuGeC2", "space_group": "P-6m2", "property": "orbital make-up of the electronic states", "method": {"name": "r²SCAN, with Löwdin's projections of the states", "program": "our DFT code", "known_error": "In our tests on 61 crystals, our DFT code and VASP agreed within 0.05 eV on a centre and 1 point on a share nine times in ten, but another choice of orbitals often changes a share by 10 to 60% of itself, and typically moves a centre by 0.1 eV, or by 0.3 for an early metal's d and 0.7 for a metal's p."}, "notes": ["Our DFT code projects the states on free atoms' orbitals, made orthogonal by Löwdin's method, and our own script averages over energy, so counts and shares are approximate.", "A shell's centre is the mean energy of the middle 80% of its filled states, over all its element's atoms, and its marks are the means around their 10% and 90% points. Its count includes its share of the bonds, so a formally empty shell has one too.", "Energies are from the Fermi level, and states are counted down to −12 eV, or −17 for V 3d, Ge 4s, Ge 4p and C 2p. A shell may have gaps between its marks, so its centre is a mean and needn't be a level. Weight in a distant band can pull a mark far out, and the centre too.", "Densities of states are of both spins, and are converged to about 5%, except beside narrow peaks and in dips. Those at the Fermi level are averaged over about 0.1 eV, so beside a steep edge they take in its tail.", "The rest of the states lies in shells that aren't named, such as most elements' outer s, or in no orbital, as between the atoms. Most metals' empty p shells aren't projected on, so their neighbours' counts and shares take in part of that weight.", "These states are calculated without spin–orbit coupling, which would split Au 5d."], "values": {"filled_shells": {"V 3d": {"electrons_per_atom": 3.9, "centre_eV": -2.76, "lower_mark_eV": -6.8, "upper_mark_eV": -0.5}, "Au 5d": {"electrons_per_atom": 9.6, "centre_eV": -4.99, "lower_mark_eV": -6.4, "upper_mark_eV": -3.1}, "Ge 4s": {"electrons_per_atom": 1.4, "centre_eV": -9.28, "lower_mark_eV": -11.9, "upper_mark_eV": -4.9}, "Ge 4p": {"electrons_per_atom": 2.9, "centre_eV": -4.03, "lower_mark_eV": null, "upper_mark_eV": -1.7}, "C 2p": {"electrons_per_atom": 3.3, "centre_eV": -4.75, "lower_mark_eV": -6.3, "upper_mark_eV": -3.6}}, "states_at_the_fermi_level_per_eV_per_atom": 0.65, "mean_states_per_eV_per_atom_in_ranges_from_the_fermi_level": {"−1.5 to 0 eV": 0.57, "−0.3 to 0 eV": 0.48, "0 to 0.3 eV": 0.86, "0 to 1.5 eV": 0.99}, "shares_at_the_fermi_level_percent": {"V 3d": 78, "Ge 4p": 6, "Au 5d": 5, "C 2p": 3, "Ge 4s": 1, "the rest": 7}, "states_at_the_fermi_level_per_eV_per_atom_of_its_element": {"V 3d": 1.01, "Au 5d": 0.27, "Ge 4s": 0.057, "Ge 4p": 0.29, "C 2p": 0.086}}, "structure": {"cell": {"a": 2.97, "c": 12.646}, "sites": [["V", "2g", 0, 0, 0.3437], ["V", "2h", "1/3", "2/3", 0.1762], ["Au", "1a", 0, 0, 0], ["Ge", "1d", "1/3", "2/3", 0.5], ["C", "2i", "2/3", "1/3", 0.2576]], "relaxed_in": "r²SCAN", "starting_structure": "a calculated one from the Open Quantum Materials Database"}, "ground_state": {"method": "r²SCAN", "program": "our DFT code", "energy_above_hull_meV_per_atom": 31, "magnetic_order": "none"}, "notes_on_the_results": {"notes": ["Part of Ge 4p lies far down, among the s bands, which pull its lower mark down to −8.8 eV, so that isn't given as a value.", "Within 1.5 eV of the Fermi level the density of states, per eV and atom and averaged over about 0.1 eV, is highest (1.67) at +1.40 eV. Within 1.5 eV of the Fermi level it is lowest (0.41) at −1.40 eV."]}, "run_times": {"this_property": ["Our DFT code, r²SCAN single point with density of states (8 atoms, 588 k-points, 3,750-point k-mesh for the density of states): 63 s on 4 vCPUs (AMD EPYC)."]}}